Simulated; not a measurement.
{"series": "2 H at the O vacancy of amorphous HfO₂ in a stack of amorphous HfO₂ on monolayer MoS₂, by its depth at interface 1, monolayer MoS₂ under amorphous HfO₂", "what_changes": "its depth, and with it the local bonds and strain, which differ from site to site", "about": "These values are gathered from the members' own records, and the series may have further members that aren't given here. A pair of members is compared in the methods that have both. The methods disagree on it if two put it in opposite orders, each by more than any stated margin, and it's otherwise too close to tell if one is within that margin. Signs are counted likewise. A percentage is null where the mean size is within the margin. Agreement between methods doesn't show that they're right.", "quantities": [{"quantity": "the binding energy against the free atoms or radicals, in eV, with the Fermi level at mid-gap in monolayer MoS₂", "methods_and_checks": ["Plane-wave PAW DFT, with waves that fade out about a cutoff of 510 eV and end at 561, the one k-point (¼, ¼, ¼) and 0.01 eV of Gaussian smearing. The meta-GGA r²SCAN and the screened hybrid HSE06 each relaxed all the atoms, at a fixed lattice. In this stack r²SCAN has rVV10 and HSE06 has D3(BJ), and the others have no dispersion. In the model that corrects for periodic images, the sheet has its bulk crystal's permittivities over one layer's spacing, and a further 0.6 Å of vacuum, with smoothed edges, parts it from the insulator on each side. That width was fitted to the far atoms' potentials in 58 charged states of such stacks with glasses, and in five with h-BN. The learned potential PET-MAD proposed the forms. Each defect is in its lowest held charge, and a group such as OH is whole unless a note says otherwise. A layer's band edges are calculated apart, in the same functional on a k-mesh, and lined up by the potential at its inner atoms. They are the bulk material's, and lack a thin layer's confinement, though a monolayer's are those of the lone sheet. A crystal's have r²SCAN's shift from spin–orbit coupling, which nothing else has, and a glass's lie in the tails of its bands. Against 10 measured activation energies of H₂'s reaction with dangling bonds and of the H's loss, with zero-point terms, HSE06 was 0.35 eV off on average (16% of their size). That missed our marks, but beat predicting no change between like cases. The others' mean misses were: HISS 0.36 eV (17%), r²SCAN 0.39 eV (18%). At the Si and Ge of a channel, its barriers counted from H₂ in the gas were on average 0.33 eV too low (21%), and its energies to free an H atom 0.48 eV too high (18%). Some of the measured barriers count from H₂ dissolved in the oxide, which could move that first error by 0.1 eV (6%) either way. Those are all in Si, SiGe, SiC or SiO₂, and no other material's, passivant's or step's energy was checked. r²SCAN's anharmonic X–H stretches were on average 2.6% from 12 measured ones, some of them on free surfaces. That failed our check, as it did no better between like cases than predicting no change. Against 10 measured levels of dangling bonds at Si and SiC under SiO₂, HSE06 was 0.58 eV off on average (28% of the gap). That failed our check, as it did no better between like cases than predicting no change. On Si its +1/0 levels were on average 0.31 eV too low (28%), and its 0/−1 levels 0.13 eV too high (12%). On SiC those of a C adatom over a second-layer C, which may not be the measured centre, were 2.01 eV too high (62%). Against 46 measured levels of main-group defects in bulk crystals, placed in the middle of such stacks' channels, HSE06 gave a value for 43, and was 0.13 eV off on average (7% of the gap). That missed our marks, but beat predicting no change between like cases. Against 24 measured levels of transition metals placed likewise, HSE06 was 0.18 eV off on average (13% of the gap). That passed our check. Against 9 measured levels in insulators, which are less surely assigned, HSE06 gave a value for 7, and was 0.54 eV off on average (8% of the insulator's calculated gap), mostly too low. That missed our marks, but beat predicting no change between like cases. Against 36 measured valence offsets at insulators, HSE06 was 0.73 eV off on average (36% of their size), mostly too low. That missed our marks, but beat predicting no change between like cases. HSE06's isotropic hyperfine couplings were a median of 22% from 9 measured ones. That missed our marks, but beat predicting no change between like cases."], "members": [{"member": "at a depth of 1.1 Å (O160, which was bonded to two Hf)", "note": "At mid-gap HSE06 has the charge +2 when bare, and +4 with the passivant. In HSE06's charge +4 the passivant has left the vacancy's neighbours, and bonds only to O128 and O183. The vacancy has itself moved or spread, so that charge's energies and levels include a rearrangement, which the bare defect's may lack. Bare: In HSE06's charge +2 every held start rebonded, so that the defect left the site at which it was made, or spread into the glass. A level to a charge that stayed includes that rearrangement, which needn't be undone when the carrier returns. Bare: In HSE06's charge 0 a neighbouring S has moved into the vacant site and left its own, which makes another defect. So a level between such a charge and another joins two different defects. Bare: In HSE06's charge 0 the whole sheet has slid along the film, as only so small a cell allows. That is in its energy. With the passivant: In HSE06's charge +4 every held start rebonded, so that the defect left the site at which it was made, or spread into the glass. A level to a charge that stayed includes that rearrangement, which needn't be undone when the carrier returns.", "HSE06": 6.56, "r²SCAN": 6.16}, {"member": "at a depth of 2.1 Å (O124, which was bonded to three Hf)", "note": "At mid-gap HSE06 has the charge +2 when bare, and +4 with the passivant. In HSE06's charge +4 the passivant has left the vacancy's neighbours, and bonds only to O178 and O95. That charge's energies and levels are those of the open vacancy with the passivant beside it. Bare: In charge +2 the atoms ended in different forms in HSE06 and r²SCAN, so part of their difference is one of structure.", "HSE06": 6.59, "r²SCAN": 6.17}, {"member": "at a depth of 3.1 Å (O166, which was bonded to three Hf)", "note": "At mid-gap HSE06 has the charge +2 when bare, and +4 with the passivant. In HSE06's charge +4 the passivant has left the vacancy's neighbours, and bonds only to O129 and O187. The stack's own O128 lies within 1.2 Å of the vacant site, so that charge's energies and levels aren't those of an open vacancy. In HSE06's charge +3 the passivant has left the vacancy's neighbours, and bonds only to O160 and O99. That charge's energies and levels are those of the open vacancy with the passivant beside it. With the passivant: In HSE06's charge +4 the whole sheet has slid along the film, as only so small a cell allows. That is in its energy."}, {"member": "at a depth of 6.1 Å (O159, which was bonded to three Hf)", "note": "At mid-gap HSE06 has the charge +2 when bare, and +4 with the passivant. Bare: In HSE06's charge +2 the atoms that have moved or rebonded reach nearly or right across the cell, so that form may need its own periodic images. In HSE06's charge +4 the passivant has left the vacancy's neighbours, and bonds only to O119 and O186. That charge's energies and levels are those of the open vacancy with the passivant beside it. Bare: In charge +2 the atoms ended in different forms in HSE06 and r²SCAN, so part of their difference is one of structure. Bare: In HSE06's charge +2 the stack has rebonded well beyond the defect, and an atom over 5 Å away has moved by over 1 Å. Its energy and levels include that rearrangement.", "HSE06": 6.52, "r²SCAN": 6.2}]}, {"quantity": "the energy that passivation takes up, in eV, with atoms exchanged with their elements and the Fermi level at mid-gap in monolayer MoS₂", "methods_and_checks": ["Plane-wave PAW DFT, with waves that fade out about a cutoff of 510 eV and end at 561, the one k-point (¼, ¼, ¼) and 0.01 eV of Gaussian smearing. The meta-GGA r²SCAN and the screened hybrid HSE06 each relaxed all the atoms, at a fixed lattice. In this stack r²SCAN has rVV10 and HSE06 has D3(BJ), and the others have no dispersion. In the model that corrects for periodic images, the sheet has its bulk crystal's permittivities over one layer's spacing, and a further 0.6 Å of vacuum, with smoothed edges, parts it from the insulator on each side. That width was fitted to the far atoms' potentials in 58 charged states of such stacks with glasses, and in five with h-BN. The learned potential PET-MAD proposed the forms. Each defect is in its lowest held charge, and a group such as OH is whole unless a note says otherwise. A layer's band edges are calculated apart, in the same functional on a k-mesh, and lined up by the potential at its inner atoms. They are the bulk material's, and lack a thin layer's confinement, though a monolayer's are those of the lone sheet. A crystal's have r²SCAN's shift from spin–orbit coupling, which nothing else has, and a glass's lie in the tails of its bands. Against 10 measured activation energies of H₂'s reaction with dangling bonds and of the H's loss, with zero-point terms, HSE06 was 0.35 eV off on average (16% of their size). That missed our marks, but beat predicting no change between like cases. The others' mean misses were: HISS 0.36 eV (17%), r²SCAN 0.39 eV (18%). At the Si and Ge of a channel, its barriers counted from H₂ in the gas were on average 0.33 eV too low (21%), and its energies to free an H atom 0.48 eV too high (18%). Some of the measured barriers count from H₂ dissolved in the oxide, which could move that first error by 0.1 eV (6%) either way. Those are all in Si, SiGe, SiC or SiO₂, and no other material's, passivant's or step's energy was checked. r²SCAN's anharmonic X–H stretches were on average 2.6% from 12 measured ones, some of them on free surfaces. That failed our check, as it did no better between like cases than predicting no change. Against 10 measured levels of dangling bonds at Si and SiC under SiO₂, HSE06 was 0.58 eV off on average (28% of the gap). That failed our check, as it did no better between like cases than predicting no change. On Si its +1/0 levels were on average 0.31 eV too low (28%), and its 0/−1 levels 0.13 eV too high (12%). On SiC those of a C adatom over a second-layer C, which may not be the measured centre, were 2.01 eV too high (62%). Against 46 measured levels of main-group defects in bulk crystals, placed in the middle of such stacks' channels, HSE06 gave a value for 43, and was 0.13 eV off on average (7% of the gap). That missed our marks, but beat predicting no change between like cases. Against 24 measured levels of transition metals placed likewise, HSE06 was 0.18 eV off on average (13% of the gap). That passed our check. Against 9 measured levels in insulators, which are less surely assigned, HSE06 gave a value for 7, and was 0.54 eV off on average (8% of the insulator's calculated gap), mostly too low. That missed our marks, but beat predicting no change between like cases. Against 36 measured valence offsets at insulators, HSE06 was 0.73 eV off on average (36% of their size), mostly too low. That missed our marks, but beat predicting no change between like cases. HSE06's isotropic hyperfine couplings were a median of 22% from 9 measured ones. That missed our marks, but beat predicting no change between like cases."], "members": [{"member": "at a depth of 1.1 Å (O160, which was bonded to two Hf)", "note": "At mid-gap HSE06 has the charge +2 when bare, and +4 with the passivant. In HSE06's charge +4 the passivant has left the vacancy's neighbours, and bonds only to O128 and O183. The vacancy has itself moved or spread, so that charge's energies and levels include a rearrangement, which the bare defect's may lack. Bare: In HSE06's charge +2 every held start rebonded, so that the defect left the site at which it was made, or spread into the glass. A level to a charge that stayed includes that rearrangement, which needn't be undone when the carrier returns. Bare: In HSE06's charge 0 a neighbouring S has moved into the vacant site and left its own, which makes another defect. So a level between such a charge and another joins two different defects. Bare: In HSE06's charge 0 the whole sheet has slid along the film, as only so small a cell allows. That is in its energy. With the passivant: In HSE06's charge +4 every held start rebonded, so that the defect left the site at which it was made, or spread into the glass. A level to a charge that stayed includes that rearrangement, which needn't be undone when the carrier returns.", "HSE06": -2.03, "r²SCAN": -1.49}, {"member": "at a depth of 2.1 Å (O124, which was bonded to three Hf)", "note": "At mid-gap HSE06 has the charge +2 when bare, and +4 with the passivant. In HSE06's charge +4 the passivant has left the vacancy's neighbours, and bonds only to O178 and O95. That charge's energies and levels are those of the open vacancy with the passivant beside it. Bare: In charge +2 the atoms ended in different forms in HSE06 and r²SCAN, so part of their difference is one of structure.", "HSE06": -2.06, "r²SCAN": -1.5}, {"member": "at a depth of 3.1 Å (O166, which was bonded to three Hf)", "note": "At mid-gap HSE06 has the charge +2 when bare, and +4 with the passivant. In HSE06's charge +4 the passivant has left the vacancy's neighbours, and bonds only to O129 and O187. The stack's own O128 lies within 1.2 Å of the vacant site, so that charge's energies and levels aren't those of an open vacancy. In HSE06's charge +3 the passivant has left the vacancy's neighbours, and bonds only to O160 and O99. That charge's energies and levels are those of the open vacancy with the passivant beside it. With the passivant: In HSE06's charge +4 the whole sheet has slid along the film, as only so small a cell allows. That is in its energy."}, {"member": "at a depth of 6.1 Å (O159, which was bonded to three Hf)", "note": "At mid-gap HSE06 has the charge +2 when bare, and +4 with the passivant. Bare: In HSE06's charge +2 the atoms that have moved or rebonded reach nearly or right across the cell, so that form may need its own periodic images. In HSE06's charge +4 the passivant has left the vacancy's neighbours, and bonds only to O119 and O186. That charge's energies and levels are those of the open vacancy with the passivant beside it. Bare: In charge +2 the atoms ended in different forms in HSE06 and r²SCAN, so part of their difference is one of structure. Bare: In HSE06's charge +2 the stack has rebonded well beyond the defect, and an atom over 5 Å away has moved by over 1 Å. Its energy and levels include that rearrangement.", "r²SCAN": -1.53}]}, {"quantity": "the level +4/+2 with the passivant, in eV over the valence edge of monolayer MoS₂"}, {"quantity": "the level +2/0 with the passivant, in eV over the valence edge of monolayer MoS₂"}]}